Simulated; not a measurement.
{"formula": "BeGeN2", "space_group": "I-42d", "property": "Seebeck coefficient against doping and temperature", "of": {"carriers": "holes"}, "method": {"name": "Boltzmann equation at a constant relaxation time, on r²SCAN's bands with spin–orbit coupling", "program": "The DFT code and BoltzTraP2 26.3.1", "known_error": "In our only tests with gaps over 1 eV in r²SCAN, on three oxides and TiCoSb, whose gaps reach 2.2 eV, it fell short of all 14 measured coefficients, typically by a third."}, "notes": ["BoltzTraP2 interpolated the bands from 384 k-points that symmetry leaves distinct, and misses further points near the edges by about 1 meV.", "Each mass is that of one parabolic band with as many holes and the same conductivity or Seebeck coefficient.", "The values without an axis are for grains of all orientations side by side.", "While one sign of carrier conducts, the coefficient depends on how the relaxation time changes with energy, and not on its length. The second set of values has scattering in proportion to the density of states, which in doped crystals missed measurements by more, nearly always falling short, and sometimes had the wrong sign.", "Doping only moves the Fermi level in the static crystal's bands, which is crude at 10²¹ per cm³. Phonon drag and polarons are left out, and whether the crystal can be so doped or so heated isn't calculated.", "The remaining notes are on the crystal's structure and ground state.", "The gap in r²SCAN is typically 20 to 30% too narrow, by our tests."], "caution": "Some of these results are doubtful; see the notes after them.", "values": {"net_doping_per_cm3": [1e+18, 1e+19, 1e+20, 1e+21], "seebeck_coefficient_microvolt_per_K": {"300 K": [613, 416, 230, 86], "600 K": [718, 520, 325, 147], "900 K": [774, 575, 378, 191]}, "seebeck_coefficient_with_scattering_by_density_of_states_microvolt_per_K": {"300 K": [526, 331, 158, 57], "600 K": [649, 452, 261, 107], "900 K": [714, 516, 321, 146]}, "seebeck_coefficient_by_axis_microvolt_per_K": {"a": {"300 K": [610, 413, 227, 85], "600 K": [716, 518, 323, 147], "900 K": [773, 574, 378, 191]}, "c": {"300 K": [620, 423, 237, 86], "600 K": [722, 524, 328, 148], "900 K": [775, 577, 380, 191]}}, "conductivity_over_relaxation_time_1e18_per_ohm_m_s": {"300 K": [0.032, 0.32, 3.1, 30], "600 K": [0.03, 0.3, 3.0, 29], "900 K": [0.029, 0.29, 2.9, 29]}, "conductivity_over_relaxation_time_by_axis_1e18_per_ohm_m_s": {"a": {"300 K": [0.033, 0.33, 3.2, 30], "600 K": [0.031, 0.31, 3.1, 30], "900 K": [0.03, 0.3, 3.0, 29]}, "c": {"300 K": [0.029, 0.29, 2.9, 29], "600 K": [0.029, 0.29, 2.9, 29], "900 K": [0.028, 0.28, 2.8, 28]}}, "fermi_level_below_the_valence_band_top_eV": {"300 K": [-0.11, -0.05, 0.02, 0.14], "600 K": [-0.29, -0.17, -0.04, 0.12], "900 K": [-0.49, -0.31, -0.13, 0.09]}, "conductivity_mass_in_electron_masses": {"300 K": [0.89, 0.89, 0.9, 0.94], "600 K": [0.93, 0.93, 0.93, 0.96], "900 K": [0.96, 0.96, 0.96, 0.98]}, "seebeck_mass_in_electron_masses": {"300 K": [2.5, 2.5, 2.7, 3.0], "600 K": [2.8, 2.9, 2.9, 3.0], "900 K": [2.9, 2.9, 2.9, 3.0]}, "highest_power_factor_over_relaxation_time_1e10_W_per_m_K2_s": {"300 K": 23, "600 K": 64, "900 K": 110}, "doping_at_that_power_factor_per_cm3": {"300 K": 6e+20, "600 K": 1e+21, "900 K": 1e+21}, "seebeck_coefficient_at_that_power_factor_microvolt_per_K": {"300 K": 116, "600 K": 147, "900 K": 191}, "gap_of_these_bands_eV": 3.79}, "structure": {"cell": {"a": 4.177, "c": 8.429}, "sites": [["Be", "4a", 0, 0, 0], ["Ge", "4b", 0, 0, 0.5], ["N", "8d", 0.2321, 0.25, 0.125]], "relaxed_in": "r²SCAN", "starting_structure": "a calculated one from the Alexandria database"}, "ground_state": {"method": "r²SCAN", "program": "dft", "energy_above_hull_meV_per_atom": 0, "magnetic_order": "none"}, "notes_on_the_results": {"notes": ["The bands have a gap of 3.79 eV, against a gap of 3.79 eV without spin–orbit coupling.", "Within 0.3 eV of their top, the valence bands have maxima at Γ (one valley, shared by 2 bands) and at Γ (one valley, 0.08 eV lower).", "The highest power factor is sought among the dopings of 10¹⁷ to 10²¹ per cm³ that give the coefficient the carriers' own sign, and leave the Fermi level within 0.5 eV of the gap. At 600 and 900 K it is still rising at one of those limits."]}, "run_times": {"this_property": ["r²SCAN+SOC single point with band energies, 3 runs (8 atoms, 128 k-points): from 8 s (bands at 66 k-points) to 12 s (bands at 194 k-points) on 16 vCPUs (AMD EPYC), summing to 30 s.", "BoltzTraP2, band interpolation and Boltzmann transport (8 atoms, 12 bands, 384 irreducible k-points): 9 s on 4 vCPUs (AMD EPYC).", "BoltzTraP2, band interpolation and search for valleys (8 atoms, 12 bands, 384 irreducible k-points): 4 s on 4 vCPUs (AMD EPYC).", "Together these used 8.9 vCPU-minutes."]}}